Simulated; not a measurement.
{"formula": "La6SnSb5", "space_group": "C2/m", "property": "plasma frequency and Fermi velocity", "method": {"name": "r²SCAN+rVV10", "program": "The DFT code and BoltzTraP2 26.3.1", "known_error": "In our tests on 28 metals, its plasma frequencies missed the measured ones by 13% in the median and were mostly too high, most of all in the magnets Fe and FeSn, at 1.7 and 2.6 times the measured."}, "notes": ["BoltzTraP2 interpolated the bands from 1161 irreducible k-points. The sums over the Fermi surface are at 300 K, without spin–orbit coupling. The plasma frequency is Drude's, unscreened. All electrons are taken to have one mean free path λ, which isn't calculated. Correlations that make electrons heavier are left out."], "values": {"plasma_frequency_eV": 2.4, "rms_fermi_velocity_1e5_m_per_s": 3.73, "resistivity_times_mean_free_path_1e-16_ohm_m2": 34.6, "lowest_plasma_frequency_eV": 2.32, "highest_plasma_frequency_eV": 2.49, "resistivity_times_mean_free_path_along_best_axis_1e-16_ohm_m2": 31.7, "resistivity_times_mean_free_path_along_worst_axis_1e-16_ohm_m2": 36.3}, "structure": {"cell": {"a": 8.011, "b": 13.866, "c": 7.991, "beta": 109.6}, "sites": [["La", "4i", 0.2517, 0, 0.7491], ["La", "8j", 0.2491, 0.3323, 0.7501], ["Sn", "2a", 0, 0, 0], ["Sb", "2d", 0, 0.5, 0.5], ["Sb", "4g", 0, 0.3335, 0], ["Sb", "4h", 0, 0.1671, 0.5]], "relaxed_in": "r²SCAN+rVV10", "starting_structure": "a calculated one from the Alexandria database"}, "ground_state": {"method": "r²SCAN+rVV10", "program": "dft", "energy_above_hull_meV_per_atom": 55, "magnetic_order": "none"}, "notes_on_the_results": {"notes": ["The plasma frequency is 2.49 eV at 3° from the normal to the ab plane, 2.37 at 3° from a and 2.32 along b, with a root mean square of 2.40. On their own k-mesh, these sums have 0.55 states per eV and atom at the Fermi level.", "The resistivity times λ is 31.7 × 10⁻¹⁶ Ω m² at 4° from the normal to the ab plane, 36.1 at 4° from a and 36.3 along b, with a harmonic mean of 34.6."]}, "run_times": {"this_property": ["r²SCAN+rVV10 single point with band energies, 7 runs (12 atoms, 5×5×5 k-mesh): from 21 s (bands at 63 k-points) to 77 s (bands at 1,161 k-points) on 16 vCPUs (AMD EPYC), summing to 4.7 min.", "BoltzTraP2, band interpolation and Boltzmann transport, 4 runs (12 atoms, 5 bands): from 2 s (63 irreducible k-points) to 7 s (1,161 irreducible k-points) on 4 vCPUs (Intel Xeon), summing to 14 s.", "Together these used 77 vCPU-minutes."]}}